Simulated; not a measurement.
{"material": "amorphous SiO₂/largely crystalline HfO₂ with an oxide layer of 75% Gd and 25% B", "family": "dipole layers between amorphous silica and largely crystalline hafnia", "design": {"dopant": "B", "codopant": "Gd", "share": 75}, "added_cations_1e14_per_cm2": {"B": 1.81, "Gd": 5.44}, "method": "Learned potentials made this structure. NEP89 quenched the two films, and PET-MAD relaxed them, and then, with every mass set to 25 u, melted the middle of the stack at 5000 K, held it at 3200 K for 4.5 ps, cooled it to 1400 K in 9 ps and then to 100 K, and relaxed it. r²SCAN in VASP at 420 eV (PAW, Γ point, dipole correction) then relaxed it for up to 12 steps, towards 0.12 eV/Å. Atoms tagged 0 stayed where the potentials put them, and those tagged 2 moved as one body. A threshold shift is the vacuum step of a blank, which is the same stack with a layer of HfO₂, less this stack's. The learned potential is poor for open 4f shells, so it melted Y in place of Gd, and only the DFT relaxation tells the two apart. There Gd is trivalent, with its 4f electrons held in the core, so their levels are left out of the gap. Our DFT code has no PAW file of Eu, Gd or Yb with 4f in the core, so VASP calculated these cells. The undoped ones are our DFT code's.", "check_against_measurements": "This method missed its check: for six elements, differences between mean shifts were 0.32 V off, where 0.25 was allowed and predicting no change gives 0.44. That supports a large change's direction, and not its size. The other quantities are unchecked. No measured shift was compared for B. Measured with Gd alone, in other stacks: about −0.35 V from a cap of unknown dose, though +0.11 V without the gate's silicon overlayer (Caraveo-Frescas et al., Applied Physics Letters, 2012).", "limits": "There is no silicon channel, gate metal or fixed charge, and the layer was put at the interface by hand. The potentials have no explicit long-range electrostatics. PET-MAD's energies favour large dipoles more than r²SCAN's do, so it probably exaggerates differences between layers. The slab's free faces can set its gap. The melt's height is fixed by an assumed volume for each oxide, which the added thickness mostly repeats.", "note": "This is one small glass. Its step scatters from glass to glass by 0.6 to 1.2 V, depending on the layer, so only the mean of many is a prediction. A state's shares are of its weight inside VASP's PAW spheres, and another division would give other shares.", "zero_of_the_shifts": "The blank only adds HfO₂ to HfO₂, which should shift nothing, yet its vacuum step lies 0.26 ± 0.05 V from that of the stack with no layer, for an unknown cause. So the zero of these shifts is unsure by about that much, and those from the blank were mostly more negative than the measured ones.", "threshold_shift_of_all_cells_V": {"mean": -0.361, "standard_error": 0.087, "cells": 128, "mean_from_the_stack_with_no_layer": -0.096}, "r2SCAN": {"vacuum_step_hafnia_less_silica_eV": -1.027, "slab_gap_eV": 4.391, "highest_filled_state_shares": {"Si": 0.0, "O": 0.95, "Hf": 0.05, "B": 0.0, "Gd": 0.0}, "lowest_empty_state_shares": {"Si": 0.0, "O": 0.13, "Hf": 0.86, "B": 0.0, "Gd": 0.01}, "threshold_shift_V": -0.905, "largest_force_left_eV_per_angstrom": 0.081, "dopants": {"B": {"effective_coordination_number": 3.33, "oxygen_bond_angstrom": 1.422, "share_of_its_oxygens_on_Si": 0.0, "share_of_its_oxygens_on_Hf": 0.67}, "Gd": {"effective_coordination_number": 5.37, "oxygen_bond_angstrom": 2.305, "share_of_its_oxygens_on_Si": 0.16, "share_of_its_oxygens_on_Hf": 0.8}}, "Si_O_Si_bridges": 45, "oxygens_on_one_Si": 6, "O_O_bonds": 0}, "structure_from_the_learned_potentials": {"cell_angstrom": [10.5, 10.5, 29.0], "elements": "Si O O O O Si Si O O O Si O Si O O Si Si O Si Si O O O O O O O Si O O Si O O O O O O O Si O Si Si O O Si O Si O O O O Si O O O O Si O O O Si O O Si O O Si O O Si Si Si O Hf Hf O O O O O O O O Hf O Hf O O O O O Hf O Hf O Hf O O O O O Hf Hf O O Hf Hf O O O O O Hf Hf O O O O Hf Hf O O O O Hf Hf O O O O Hf Hf O O Hf Hf O Hf Hf O O O Hf O B Gd O Gd B O Gd Gd O Gd O O O O O Gd O O O O", "tags": "00000101101101110010101010110010110000110110010101101101111000011010010022122212111111222121212112212111221211122211112212211211122222211221221111111111111111111111", "positions_angstrom": [[2.89, 8.423, 5.681], [7.888, 6.806, 6.029], [8.286, 2.009, 7.007], [9.665, 8.575, 5.533], [4.387, 8.602, 5.105], [9.096, 2.742, 11.452], [6.776, 9.222, 8.562], [4.162, 3.565, 9.542], [0.786, 5.228, 12.863], [8.072, 8.752, 7.698], [0.108, 9.495, 11.968], [0.201, 5.629, 10.239], [1.938, 3.24, 6.748], [7.234, 0.096, 9.284], [8.376, 6.561, 13.581], [9.136, 5.387, 9.851], [1.843, 8.073, 8.222], [3.144, 2.26, 6.268], [8.25, 7.286, 12.144], [1.388, 6.0, 6.222], [5.912, 2.09, 10.452], [4.971, 0.527, 5.516], [2.62, 1.288, 16.212], [1.742, 9.541, 5.323], [8.656, 3.918, 10.401], [8.966, 5.626, 8.217], [8.262, 6.404, 10.779], [7.898, 6.328, 15.121], [0.643, 9.047, 7.681], [0.4, 2.81, 6.444], [0.598, 1.158, 9.925], [2.182, 4.626, 5.985], [4.167, 8.474, 11.603], [8.182, 1.392, 11.342], [7.006, 9.18, 5.27], [5.868, 2.868, 5.96], [1.496, 6.551, 7.754], [10.315, 5.756, 5.925], [2.636, 8.05, 11.258], [6.128, 8.313, 9.742], [8.16, 8.385, 6.104], [6.862, 0.824, 10.676], [0.26, 10.195, 10.51], [10.125, 0.452, 6.053], [8.85, 5.644, 6.594], [2.215, 1.531, 9.921], [0.329, 9.528, 6.143], [2.226, 8.372, 9.733], [4.987, 1.571, 8.019], [0.05, 2.277, 10.93], [2.494, 6.471, 11.41], [9.874, 1.693, 7.025], [1.635, 8.89, 12.25], [6.004, 10.285, 11.581], [2.157, 7.042, 5.245], [6.746, 7.924, 12.251], [5.737, 8.706, 11.275], [2.13, 3.977, 10.995], [9.467, 8.348, 11.943], [5.635, 9.435, 7.435], [4.702, 1.822, 6.427], [6.578, 3.609, 8.321], [3.113, 8.473, 7.298], [1.323, 5.332, 11.383], [9.193, 3.013, 13.017], [1.97, 3.516, 8.333], [2.623, 3.124, 9.737], [10.328, 1.296, 8.51], [8.047, 4.34, 6.13], [5.438, 2.734, 9.069], [7.188, 3.207, 6.851], [5.518, 9.542, 5.822], [3.56, 2.091, 22.067], [0.059, 0.621, 23.46], [1.652, 5.731, 17.36], [7.055, 2.09, 22.072], [5.305, 4.578, 23.837], [5.31, 7.019, 23.888], [8.921, 8.563, 20.239], [5.311, 9.828, 23.833], [3.186, 4.269, 17.83], [4.586, 7.982, 17.605], [0.031, 5.118, 18.505], [3.531, 8.348, 19.378], [5.696, 0.538, 19.602], [0.149, 3.218, 19.571], [0.056, 4.619, 21.88], [0.054, 7.342, 22.075], [0.065, 9.87, 21.876], [8.612, 0.501, 19.31], [1.812, 9.825, 23.831], [10.159, 1.659, 14.223], [3.557, 4.619, 21.881], [3.676, 4.779, 19.763], [0.058, 2.093, 22.074], [6.062, 6.607, 17.608], [1.644, 8.749, 20.208], [3.558, 7.34, 22.077], [8.806, 4.578, 23.835], [8.767, 3.399, 20.269], [7.062, 7.338, 22.068], [4.037, 1.311, 19.403], [9.101, 4.284, 16.822], [9.997, 2.65, 17.809], [1.812, 1.766, 23.883], [3.56, 0.62, 23.458], [7.008, 4.114, 19.508], [8.804, 7.023, 23.895], [8.737, 2.391, 15.663], [7.867, 5.573, 18.309], [10.188, 9.583, 17.922], [3.564, 9.865, 21.876], [7.058, 5.872, 23.464], [8.806, 3.208, 22.362], [5.121, 3.193, 20.133], [5.314, 8.492, 20.261], [3.388, 9.437, 15.237], [3.16, 10.175, 18.548], [7.057, 0.623, 23.463], [8.807, 8.458, 22.36], [0.499, 4.529, 15.999], [1.805, 4.575, 23.836], [8.812, 9.831, 23.828], [5.5, 5.643, 19.383], [9.026, 0.888, 17.252], [1.807, 8.456, 22.359], [1.156, 7.586, 17.205], [0.913, 1.301, 19.571], [5.265, 4.941, 16.725], [5.306, 1.771, 23.89], [5.307, 3.21, 22.362], [5.311, 8.456, 22.361], [1.802, 7.017, 23.889], [7.058, 9.868, 21.879], [0.053, 5.871, 23.465], [7.144, 9.617, 19.695], [2.078, 3.504, 20.211], [1.808, 3.208, 22.36], [3.555, 5.87, 23.467], [7.367, 3.091, 17.861], [8.806, 1.771, 23.889], [7.059, 4.616, 21.881], [0.043, 10.089, 19.844], [5.286, 0.921, 14.819], [3.932, 4.583, 16.527], [3.321, 0.685, 14.107], [3.056, 5.521, 15.837], [1.68, 9.726, 16.692], [3.581, 2.145, 16.532], [7.615, 4.733, 15.407], [9.414, 7.415, 18.191], [1.868, 4.292, 14.395], [7.167, 0.389, 16.7], [6.406, 2.544, 15.96], [4.486, 1.961, 17.564], [3.851, 3.261, 15.692], [1.538, 2.192, 13.905], [2.752, 6.448, 19.182], [10.456, 0.422, 15.829], [5.556, 9.478, 16.0], [7.267, 8.308, 18.14], [9.124, 6.524, 16.191], [10.235, 0.045, 13.103], [6.651, 7.302, 15.618]]}, "structure_after_r2SCAN": {"cell_angstrom": [10.5, 10.5, 29.0], "elements": "Si O O O O Si Si O O O Si O Si O O Si Si O Si Si O O O O O O O Si O O Si O O O O O O O Si O Si Si O O Si O Si O O O O Si O O O O Si O O O Si O O Si O O Si O O Si Si Si O Hf Hf O O O O O O O O Hf O Hf O O O O O Hf O Hf O Hf O O O O O Hf Hf O O Hf Hf O O O O O Hf Hf O O O O Hf Hf O O O O Hf Hf O O O O Hf Hf O O Hf Hf O Hf Hf O O O Hf O B Gd O Gd B O Gd Gd O Gd O O O O O Gd O O O O", "tags": "00000101101101110010101010110010110000110110010101101101111000011010010022122212111111222121212112212111221211122211112212211211122222211221221111111111111111111111", "positions_angstrom": [[2.89, 8.423, 5.681], [7.888, 6.806, 6.029], [8.286, 2.009, 7.007], [9.665, 8.575, 5.533], [4.387, 8.602, 5.105], [9.193, 2.693, 11.482], [6.776, 9.222, 8.562], [4.175, 3.544, 9.554], [0.902, 5.239, 12.868], [8.072, 8.752, 7.698], [0.143, 9.437, 11.925], [0.237, 5.614, 10.24], [1.938, 3.24, 6.748], [7.24, 0.092, 9.288], [8.521, 6.474, 13.502], [9.174, 5.35, 9.844], [1.843, 8.073, 8.222], [3.144, 2.26, 6.268], [8.292, 7.235, 12.104], [1.388, 6.0, 6.222], [5.946, 2.075, 10.456], [4.971, 0.527, 5.516], [2.963, 1.159, 16.17], [1.742, 9.541, 5.323], [8.748, 3.872, 10.421], [8.966, 5.626, 8.217], [8.27, 6.36, 10.74], [8.197, 6.178, 15.068], [0.643, 9.047, 7.681], [0.4, 2.81, 6.444], [0.638, 1.105, 9.893], [2.182, 4.626, 5.985], [4.198, 8.459, 11.6], [8.22, 1.383, 11.357], [7.006, 9.18, 5.27], [5.868, 2.868, 5.96], [1.496, 6.551, 7.754], [10.315, 5.756, 5.925], [2.682, 7.994, 11.229], [6.139, 8.305, 9.738], [8.16, 8.385, 6.104], [6.903, 0.812, 10.694], [0.312, 10.138, 10.465], [10.125, 0.452, 6.053], [8.85, 5.644, 6.594], [2.253, 1.485, 9.843], [0.329, 9.528, 6.143], [2.265, 8.363, 9.718], [4.987, 1.571, 8.019], [0.123, 2.214, 10.918], [2.592, 6.404, 11.307], [9.874, 1.693, 7.025], [1.633, 8.764, 12.211], [6.053, 10.252, 11.592], [2.157, 7.042, 5.245], [6.779, 7.858, 12.244], [5.775, 8.671, 11.283], [2.148, 3.918, 10.998], [9.455, 8.342, 11.869], [5.635, 9.435, 7.435], [4.702, 1.822, 6.427], [6.578, 3.609, 8.321], [3.113, 8.473, 7.298], [1.377, 5.306, 11.366], [9.373, 2.92, 13.043], [1.97, 3.516, 8.333], [2.636, 3.089, 9.72], [10.328, 1.296, 8.51], [8.047, 4.34, 6.13], [5.454, 2.72, 9.078], [7.188, 3.207, 6.851], [5.518, 9.542, 5.822], [3.966, 1.892, 21.978], [0.465, 0.422, 23.371], [2.05, 5.568, 17.333], [7.461, 1.892, 21.983], [5.71, 4.379, 23.748], [5.716, 6.82, 23.799], [9.307, 8.391, 20.174], [5.717, 9.629, 23.744], [3.556, 4.101, 17.772], [4.932, 7.772, 17.58], [0.423, 4.955, 18.446], [3.915, 8.173, 19.328], [6.096, 0.355, 19.512], [0.541, 3.056, 19.496], [0.462, 4.42, 21.791], [0.46, 7.143, 21.986], [0.47, 9.671, 21.787], [8.98, 0.319, 19.259], [2.218, 9.626, 23.742], [10.431, 1.573, 14.211], [3.963, 4.42, 21.792], [4.065, 4.585, 19.696], [0.463, 1.894, 21.985], [6.43, 6.434, 17.587], [2.023, 8.575, 20.119], [3.963, 7.141, 21.988], [9.211, 4.379, 23.747], [9.17, 3.216, 20.199], [7.468, 7.139, 21.98], [4.448, 1.145, 19.332], [9.471, 4.14, 16.762], [10.352, 2.522, 17.751], [2.217, 1.568, 23.794], [3.966, 0.422, 23.369], [7.408, 3.936, 19.462], [9.209, 6.824, 23.806], [9.086, 2.283, 15.654], [8.241, 5.386, 18.251], [10.531, 9.423, 17.852], [3.969, 9.666, 21.788], [7.464, 5.673, 23.375], [9.212, 3.009, 22.273], [5.517, 3.002, 20.064], [5.709, 8.304, 20.188], [3.717, 9.297, 15.167], [3.585, 10.008, 18.498], [7.462, 0.424, 23.374], [9.213, 8.259, 22.271], [0.854, 4.407, 15.949], [2.211, 4.376, 23.747], [9.217, 9.632, 23.739], [5.88, 5.437, 19.32], [9.377, 0.751, 17.224], [2.213, 8.257, 22.271], [1.538, 7.41, 17.18], [1.236, 1.117, 19.447], [5.629, 4.784, 16.66], [5.711, 1.572, 23.801], [5.712, 3.011, 22.273], [5.716, 8.257, 22.272], [2.207, 6.818, 23.8], [7.464, 9.669, 21.79], [0.459, 5.672, 23.376], [7.522, 9.437, 19.636], [2.484, 3.283, 20.131], [2.214, 3.01, 22.271], [3.96, 5.671, 23.378], [7.737, 2.908, 17.838], [9.211, 1.572, 23.8], [7.464, 4.417, 21.792], [0.405, 9.906, 19.773], [5.62, 0.787, 14.787], [4.293, 4.428, 16.453], [3.657, 0.574, 14.053], [3.414, 5.382, 15.782], [2.03, 9.594, 16.661], [3.932, 2.013, 16.48], [7.958, 4.577, 15.351], [9.81, 7.23, 18.146], [2.171, 4.231, 14.277], [7.552, 0.24, 16.645], [6.74, 2.465, 15.914], [4.851, 1.811, 17.5], [4.203, 3.116, 15.628], [1.799, 2.096, 13.86], [3.145, 6.258, 19.146], [10.778, 0.305, 15.766], [5.907, 9.323, 15.992], [7.619, 8.128, 18.093], [9.454, 6.379, 16.097], [10.312, 0.004, 13.05], [6.961, 7.133, 15.605]]}, "run_times": ["melt and quench of 2 cells with the learned potential PET-MAD, 64 runs (164 atoms): 2,567 to 9,556 s each on 4 vCPUs (AMD EPYC, Intel Xeon).", "r²SCAN relaxation in VASP, 128 runs (164 atoms): 756 to 5,720 s each on 16 vCPUs (AMD EPYC, Intel Xeon).", "HSE06 single point in VASP, 4 runs (164 atoms): 1,456 to 2,248 s each on 16 vCPUs (AMD EPYC, Intel Xeon)."]}